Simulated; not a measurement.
{"formula": "LaYPd4Sn2", "space_group": "P-6m2", "property": "plasma frequency and Fermi velocity", "method": {"name": "r²SCAN", "program": "The DFT code and BoltzTraP2 26.3.1", "known_error": "In our tests on 28 metals, its plasma frequencies missed the measured ones by 13% in the median and were mostly too high, most of all in the magnets Fe and FeSn, at 1.7 and 2.6 times the measured."}, "notes": ["BoltzTraP2 interpolated the bands from 264 irreducible k-points. The sums over the Fermi surface are at 300 K, without spin–orbit coupling. The plasma frequency is Drude's, unscreened. All electrons are taken to have one mean free path λ, which isn't calculated. Correlations that make electrons heavier are left out."], "values": {"plasma_frequency_eV": 4.68, "rms_fermi_velocity_1e5_m_per_s": 5.88, "resistivity_times_mean_free_path_1e-16_ohm_m2": 14.1, "lowest_plasma_frequency_eV": 3.3, "highest_plasma_frequency_eV": 5.24, "resistivity_times_mean_free_path_along_best_axis_1e-16_ohm_m2": 11.8, "resistivity_times_mean_free_path_along_worst_axis_1e-16_ohm_m2": 22.8}, "structure": {"cell": {"a": 4.613, "c": 9.151}, "sites": [["La", "1a", 0, 0, 0], ["Y", "1d", "1/3", "2/3", 0.5], ["Pd", "2g", 0, 0, 0.338], ["Pd", "2h", "1/3", "2/3", 0.1773], ["Sn", "2i", "2/3", "1/3", 0.2668]], "relaxed_in": "r²SCAN", "starting_structure": "a calculated one from the Open Quantum Materials Database"}, "ground_state": {"method": "r²SCAN", "program": "dft", "energy_above_hull_meV_per_atom": 19, "magnetic_order": "none"}, "notes_on_the_results": {"notes": ["The plasma frequency is 5.24 eV in the ab plane and 3.30 along c, with a root mean square of 4.68. On their own k-mesh, these sums have 0.51 states per eV and atom at the Fermi level.", "The resistivity times λ is 11.8 × 10⁻¹⁶ Ω m² in the ab plane and 22.8 along c, with a harmonic mean of 14.1."]}, "run_times": {"this_property": ["r²SCAN single point with band energies, 2 runs (8 atoms, 405 k-points): 24 s (bands at 42 k-points) and 30 s (bands at 96 k-points) on 4 vCPUs (AMD EPYC).", "r²SCAN single point with band energies, 3 runs (8 atoms, 405 k-points): from 16 s (bands at 264 k-points) to 21 s (bands at 320 k-points) on 16 vCPUs (AMD EPYC), summing to 55 s.", "BoltzTraP2, band interpolation and Boltzmann transport, 3 runs (8 atoms, 7 bands): from 6 s (42 irreducible k-points) to 7 s (264 irreducible k-points) on 4 vCPUs (AMD EPYC), summing to 20 s.", "Together these used 20 vCPU-minutes."]}}